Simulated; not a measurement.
{"formula": "Zr5ZnSb3", "space_group": "P6_3/mcm", "property": "surface energy and work function", "of": {"face": "(1 0 -1 1)", "termination": "half a plane of Zn, with Zr at 0.08 Å beneath it as cut"}, "method": {"name": "r²SCAN on a slab", "program": "dft", "known_error": "In our r²SCAN tests, work functions were 0.2 eV too low on average and up to 0.7 (37 faces of 16 crystals), and five elements' mean surface energies within 21% of measurement; compounds' are untested."}, "notes": ["The surface stress is rough: in our test on one face of a metal, it went from 0.8 to 1.9 N/m with the mesh and the thickness.", "The cut leaves half of one plane on each side, and a face that ends in a whole plane can have very different values.", "The cut breaks 19.5 Zr–Sb (2.95 to 3.09 Å), 17.1 Zr–Zr (2.92 to 3.73 Å), 6.1 Zr–Zn (2.73 Å) and 1.2 Zn–Zn (2.92 Å) bonds per nm², for the two new faces together.", "The slab is bare and stoichiometric. A learned potential (PET-OMat) chose its cut and starting positions, from which r²SCAN relaxed it. A reconstruction may have been missed, and no other thickness was tried.", "The values leave out spin–orbit coupling."], "structure": {"cell": {"a": 8.635, "c": 5.847}, "sites": [["Zr", "4d", "1/3", "2/3", 0], ["Zr", "6g", 0.2677, 0, 0.25], ["Zn", "2b", 0, 0, 0], ["Sb", "6g", 0.6148, 0, 0.25]], "relaxed_in": "r²SCAN", "starting_structure": "a calculated one from the Materials Project", "slab": {"atoms": 108, "thickness_A": 13.8, "surface_cell": {"a": 10.43, "b": 16.06, "gamma": 78.2}}}, "values": {"surface_energy_J_per_m2": 1.58, "work_function_eV": 3.65, "tensile_surface_stress_averaged_over_directions_N_per_m": 1.7, "outer_atoms_move_out_from_slab_middle_A": {"Zn": 0.02}}, "ground_state": {"method": "r²SCAN", "program": "dft", "energy_above_hull_meV_per_atom": 0, "magnetic_order": "none"}, "notes_on_the_results": {"notes": ["Another cut of this face gives 1.59 J/m², as the mean of its two sides."]}, "run_times": {"this_property": ["The learned potential PET-OMat, first guess at the structure, which DFT may not use (18 atoms): 15 s on 4 vCPUs (AMD EPYC).", "The learned potential PET-OMat, screening and relaxations of candidate slabs, 3 runs (at most 112 atoms): from 46 s (1 face) to 2.3 min (11 faces) on 16 vCPUs, summing to 4.1 min.", "r²SCAN relaxation in a fixed cell (36 atoms, 35 k-points, cell with vacuum, 4 steps): 54 s on 4 vCPUs (AMD EPYC).", "r²SCAN relaxation in a fixed cell, 5 runs (cell with vacuum): from 61 s (36 atoms, 25 k-points, 5 steps) to 11 min (108 atoms, 12 k-points, 7 steps) on 16 vCPUs (Intel Xeon), summing to 21 min.", "r²SCAN single point, 9 runs: from 19 s (18 atoms, 588 k-points) to 5.0 min (54 atoms, 42 k-points, cell with vacuum) on 16 vCPUs, summing to 19 min.", "r²SCAN single point, 2 runs: 1.9 min (18 atoms, 630 k-points) and 5.5 min (36 atoms, 336 k-points) on 4 vCPUs.", "Together these used 12 vCPU-hours.", "These runs were for 6 cuts of its faces together."]}}